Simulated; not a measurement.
{"formula": "La2FeRuSi2", "space_group": "P-4m2", "property": "electric field gradients and quadrupole couplings", "method": {"name": "r²SCAN", "program": "dft", "known_error": "In our tests on 74 crystals, none a known magnet or with a U, 83 quadrupole couplings lay typically 10% from the measured ones, but small ones can be far off, and in four salts with nearly degenerate d orbitals Fe's Mössbauer splittings were mostly 1.6 to 3 times too large."}, "notes": ["The gradients are for atoms at rest. Vzz is the tensor's principal value of largest size. A coupling is the size of eQVzz/h, for the isotope's tabulated quadrupole moment Q (Stone, IAEA, INDC(NDS)-0833, 2021).", "The gradients are those of the magnetic state, whose order, uneven filling of the orbitals or slight distortion can give a site a gradient or an asymmetry that the structure's symmetry forbids. Where it makes a site's atoms differ, the largest is given. An NQR line leaves out the hyperfine field of that order, which would split it.", "The remaining notes are on the crystal's structure and ground state.", "r²SCAN puts the magnetic metals Cr, Fe and Co too low in energy beside many of their compounds, so one that has been made can seem unstable, most of all where that element is among its competing phases.", "r²SCAN can give a metal moments that are too large, or that the real one lacks, and can choose the wrong order."], "caution": "Some of these results are doubtful; see the notes after them.", "structure": {"cell": {"a": 4.19, "c": 7.124}, "sites": [["La", "2g", 0, 0.5, 0.3116], ["Fe", "1a", 0, 0, 0], ["Ru", "1b", 0.5, 0.5, 0], ["Si", "2g", 0, 0.5, 0.8377]], "relaxed_in": "r²SCAN", "starting_structure": "a calculated one from the Open Quantum Materials Database"}, "values": {"sites": {"La": {"Vzz_1e21_V_per_m2": 1.63, "asymmetry": 0.66, "Vzz_axis": "at right angles to c", "isotope": "139La", "quadrupole_coupling_size_MHz": 8.1, "highest_NQR_line_MHz": 1.66}, "Fe": {"Vzz_1e21_V_per_m2": -0.44, "asymmetry": 0.0}, "Ru": {"Vzz_1e21_V_per_m2": 4.08, "asymmetry": 0.0, "isotope": "101Ru", "quadrupole_coupling_size_MHz": 45.3, "highest_NQR_line_MHz": 13.6}, "Si": {"Vzz_1e21_V_per_m2": -0.45, "asymmetry": 0.43}}}, "ground_state": {"method": "r²SCAN", "program": "dft", "energy_above_hull_meV_per_atom": 75, "magnetic_order": "antiferromagnetic"}, "notes_on_the_results": {"notes": ["At Fe, Ru and Si, a coarser mesh of k-points may change the gradient by up to a quarter, or by 0.04 × 10²¹ V/m² where it is small."]}, "run_times": {"this_property": ["r²SCAN single point with electric field gradients, 2 runs (12 atoms, spin-polarised): 53 s (392 k-points) and 1.8 min (864 k-points) on 16 vCPUs (AMD EPYC)."]}}